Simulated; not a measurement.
{"formula": "Cs3Li2PuBr9", "space_group": "P-3m1", "property": "electric field gradients and quadrupole couplings", "method": {"name": "r²SCAN+U (U = 1 eV on Pu)", "program": "dft", "known_error": "In our tests on 74 crystals, none a known magnet or with a U, 83 quadrupole couplings lay typically 10% from the measured ones, but small ones can be far off, and in four salts with nearly degenerate d orbitals Fe's Mössbauer splittings were mostly 1.6 to 3 times too large."}, "notes": ["The gradients are for atoms at rest. Vzz is the tensor's principal value of largest size. A coupling is the size of eQVzz/h, for the isotope's tabulated quadrupole moment Q (Stone, IAEA, INDC(NDS)-0833, 2021). A site's number counts its element's sites in the structure's order.", "Spin–orbit coupling is left out, which can move the gradients at and beside Pu. In our tests it moved some heavy elements' by next to nothing, and Bi's in Bi₂Se₃ by over half.", "The gradients are those of the magnetic state, whose order, uneven filling of the orbitals or slight distortion can give a site a gradient or an asymmetry that the structure's symmetry forbids. Where it makes a site's atoms differ, the largest is given. An NQR line leaves out the hyperfine field of that order, which would split it.", "The remaining notes are on the crystal's structure and ground state.", "r²SCAN+U can choose the wrong magnetic order, or give one to a crystal that really has none."], "caution": "The crystal's structure or ground state is in some doubt; see the notes after the results.", "values": {"sites": {"Cs1": {"Vzz_1e21_V_per_m2": 3.93, "asymmetry": 0.0, "isotope": "133Cs", "quadrupole_coupling_size_MHz": 0.326, "highest_NQR_line_MHz": 0.07}, "Cs2": {"Vzz_1e21_V_per_m2": -0.66, "asymmetry": 0.0, "isotope": "133Cs", "quadrupole_coupling_size_MHz": 0.055, "highest_NQR_line_MHz": 0.012}, "Li": {"Vzz_1e21_V_per_m2": 0.12, "asymmetry": 0.0, "isotope": "7Li", "quadrupole_coupling_size_MHz": 0.116, "highest_NQR_line_MHz": 0.058}, "Pu": {"Vzz_1e21_V_per_m2": null}, "Br1": {"Vzz_1e21_V_per_m2": 7.01, "asymmetry": 0.28, "Vzz_axis": "towards a neighbouring Li", "isotope": "79Br", "quadrupole_coupling_size_MHz": 52.3, "highest_NQR_line_MHz": 26.5}, "Br2": {"Vzz_1e21_V_per_m2": 12.1, "asymmetry": 0.12, "Vzz_axis": "towards a neighbouring Pu", "isotope": "79Br", "quadrupole_coupling_size_MHz": 90.5, "highest_NQR_line_MHz": 45.4}}}, "structure": {"cell": {"a": 7.837, "c": 9.867}, "sites": [["Cs", "1a", 0, 0, 0], ["Cs", "2d", "1/3", "2/3", 0.3044], ["Li", "2d", "1/3", "2/3", 0.8986], ["Pu", "1b", 0, 0, 0.5], ["Br", "3e", 0.5, 0, 0], ["Br", "6i", 0.1649, 0.8351, 0.6639]], "relaxed_in": "r²SCAN+U (U = 1 eV on Pu)", "starting_structure": "a calculated one from the Alexandria database"}, "ground_state": {"method": "r²SCAN+U", "program": "dft", "energy_above_hull_meV_per_atom": 18, "magnetic_order": "antiferromagnetic"}, "notes_on_the_results": {"notes": ["In 10²¹ V/m², Vzz comes out as −16.5 (asymmetry 0.00) at Pu. That isn't given as a value, since the f shell may be partly filled, and this calculation can't be relied on for which of its orbitals are filled.", "By Löwdin's projections, Br1's p orbital along the axis of Vzz holds 1.88 electrons, and the two across it 1.88 each on average; Br2's p orbital along the axis of Vzz holds 1.70 electrons, and the two across it 1.80 each on average. These counts move charge from anions to cations, so they compare only between sites with like neighbours, and to about 0.03 electron. In our tests an imbalance of under 0.2 electron followed the gradient poorly.", "The remaining notes are on the crystal's structure and ground state.", "The ground state's moments on plutonium are the spins alone, without the orbital moments that spin–orbit coupling brings. The real moments on plutonium, and their order, may be quite different, or they may vanish.", "The spins lie 7.8 Å or more apart and hardly couple, so they would be paramagnetic at all but the lowest temperatures.", "The electrons with a U may settle in several states, and this is the lowest that a search found in this cell."]}, "run_times": {"this_property": ["r²SCAN+U single point with electric field gradients (30 atoms, 72 k-points, spin-polarised): 1.8 min on 16 vCPUs (Intel Xeon).", "r²SCAN+U single point (30 atoms, 72 k-points, spin-polarised): 61 s on 16 vCPUs (AMD EPYC).", "Together these used 45 vCPU-minutes."]}}